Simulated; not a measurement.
{"formula": "FeRh4Zn2Ga", "space_group": "P4/mmm", "property": "Bader charges", "method": {"name": "r²SCAN, with Bader's analysis of the density", "program": "our DFT code", "known_error": "In our tests on over 100 crystals, our DFT code's and VASP's mean charges of an element differed by 0.01 e in the median, and by about 0.3 e at most, in perchlorates, where our DFT code's match a calculation with all the electrons."}, "notes": ["A Bader charge is not an oxidation state: in a salt it's usually smaller, and in an alloy it also counts how the atoms share the space.", "Our own script averages the atoms' charges, and gives any maximum of the density on a bond between two like atoms of a non-metal or metalloid to those atoms.", "Electrons between the atoms, as in an electride, count as an atom's unless the density has a maximum there.", "The remaining notes are on the crystal's structure and ground state.", "r²SCAN puts the magnetic metals Cr, Fe and Co too low in energy beside many of their compounds, so one that has been made can seem unstable, most of all where that element is among its competing phases.", "r²SCAN can give a metal moments that are too large, or that the real one lacks, and can choose the wrong order."], "structure": {"cell": {"a": 4.22, "c": 5.978}, "sites": [["Fe", "1a", 0, 0, 0], ["Rh", "4i", 0, 0.5, 0.251], ["Zn", "1b", 0, 0, 0.5], ["Zn", "1c", 0.5, 0.5, 0], ["Ga", "1d", 0.5, 0.5, 0.5]], "relaxed_in": "r²SCAN", "starting_structure": "a calculated one from the Open Quantum Materials Database"}, "values": {"mean_charges_e": {"Fe": 0.76, "Rh": -0.58, "Zn": 0.46, "Ga": 0.63}, "mean_basin_volumes_Å3": {"Fe": 10.1, "Rh": 16.2, "Zn": 10.3, "Ga": 10.9}}, "ground_state": {"method": "r²SCAN", "program": "our DFT code", "energy_above_hull_meV_per_atom": 12, "magnetic_order": "ferromagnetic"}, "run_times": {"this_property": ["Our DFT code, r²SCAN single point with Bader charges (8 atoms, 1,152 k-points, spin-polarised): 32 s on 16 vCPUs (AMD EPYC)."]}}